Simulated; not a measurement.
{"material": "Ga(010) on HfO₂(110) (polar orthorhombic hafnia structure)", "family": "metal films on oxides and halides", "design": {"metal": "Ga(010)", "substrate": "o-HfO2(110)"}, "interface": "Ga(010) on HfO₂(110) (polar orthorhombic hafnia structure)", "metal_structure": "α-gallium", "model": "A clean film on a clean face, at 0 K. It is strained to a common cell with at least six of its atoms to a layer, and never to a smaller one or a multiple of that, even where the two lattices match, so it usually meets the face at many different sites. The work of adhesion is the work to part them, or twice the metal's surface energy if that is less. The contact angle follows from it by the Young–Dupré equation.", "method": "r²SCAN+rVV10 with PAW at 450 eV, in the DFT code. The learned potential PET-MAD searched for the face's reconstruction and the film's placing, and DFT relaxed the lowest that it found, with the ceramic's lower half held and the film's outer layers rigid. There is no dipole correction. Each material's crystal and surface energy, and an insulator's band edges, were calculated once beforehand, and aren't among this design's timed runs.", "check_against_measurements": {"summary": "The work of adhesion was compared with published wetting, mostly read at second hand (Harding 1970, Ogino 1973, Li 1992, Gladkikh 2015, and others). Nearly all is of liquid drops, whose works were divided by 0.78, the median ratio of the liquids' measured tensions to the calculated surface energies. On 46 pairs, changes were 0.73 J/m² off, against 0.84 for predicting none, but changes of substrate alone were no better than predicting none, and Fe, Co and Ni on silica came out about 1 J/m² too low. So the least change is supported only for a change of metal. A single contact angle, fitted to all pairs, does better, at 0.60. Pairs that reacted in the laboratory were left out, though some are allowed here, such as Ti on MgO. The angle was not scored, and the height and the barrier are unchecked. Three pairs that were found later, on Y₂O₃ and BaTiO₃, were missed by 0.4 to 0.6 J/m², and leave those figures nearly as they are. Only 16 of the listed crystals were compared, so the rest are unchecked, as are films of Sb, Bi and compounds.", "properties": {"work of adhesion": {"bar": "missed, with an error in a change of 0.73 J/m² where at most 0.45 was allowed, and 73% of signs right where 80% were needed", "least_change_taken_as_resolved": "0.8 J/m²"}}, "failed": {"a work of adhesion's change between two substrates": "an error in a change of 0.68 J/m², against a bar of 0.45 and 0.60 for predicting no change"}}, "known_limit": "The work to part is the strained film's, while the metal's surface energy is the unstrained one. The contact angle, the cap on the work of adhesion and any interface energy therefore mix the two, and may be biased where the strain changes the film's area by over 5%, as it does in this cell. The size of that bias wasn't calculated.", "warnings": ["To fit the cell, the film is strained by over 7% in one direction, far more than a thick film would hold. The work to part is that strained film's, while the metal's surface energy, which sets the contact angle and caps the work of adhesion, is the unstrained one."], "caution": "Some of these results are doubtful; see the notes after them.", "work_of_adhesion_J_per_m2": 1.09, "work_to_part_J_per_m2": 1.09, "work_to_part_before_sides_relax_J_per_m2": 1.64, "work_to_part_by_PET_MAD_J_per_m2": 0.79, "given_back_as_sides_relax_J_per_m2": {"film": 0.19, "ceramic": 0.35}, "contact_angle_degrees": 100, "metal_surface_energy_J_per_m2": 1.32, "ceramic_surface_energy_mean_of_both_faces_J_per_m2": 2.02, "first_layer_above_highest_ceramic_atom_angstrom": 1.98, "first_layer_to_nearest_ceramic_atom": {"Ga–O": {"least_angstrom": 1.91, "mean_angstrom": 2.63, "film_atoms": 12, "film_atoms_near_the_least": 6, "near_means_within_angstrom": 0.35}, "Ga–Hf": {"least_angstrom": 2.84, "mean_angstrom": 3.15, "film_atoms": 12, "film_atoms_near_the_least": 6, "near_means_within_angstrom": 0.35}}, "in_the_top_angstrom_of_a_cell_of_the_bare_face": "4 O and 2 Hf", "area_angstrom2": 109.7, "film_principal_strains": [-0.0159, -0.0726], "angle_as_laid_between_film_shortest_in_plane_bond_and_face_shortest_repeat_degrees": 0.3, "k_mesh": [3, 2, 1], "electron_barrier_with_HSE06_edges_eV": 2.21, "ceramic_HSE06_gap_on_its_mesh_eV": 6.14, "barrier_range_over_the_middle_atoms_eV": 0.48, "barrier_definition": "The bulk's HSE06 conduction edge, lined up on the electrostatic potential at the slab's middle atoms, less the slab's r²SCAN+rVV10 Fermi level. The range is the span of those atoms' line-ups. That span is between single sites of a thin, relaxed slab, and isn't the mean's error. In 173 test designs the innermost atoms alone moved the mean by at most about 0.25 eV.", "bulk_HSE06_and_r2SCAN_edges_seconds_on_16_CPUs": 103, "crystals": ["HfO₂ is indexed in Pca21, with a = 5.230 Å, b = 5.018 Å, c = 5.045 Å, as DFT relaxed it. It started from the Materials Project's entry mp-685097, which PET-MAD relaxed first.", "Ga is indexed in Cmce, with a = 4.461 Å, b = 7.564 Å, c = 4.491 Å, as DFT relaxed it."], "structure_relaxed_by_PET_MAD": {"cell_angstrom": [[-7.248, 5.045, 0.0], [-7.248, -10.09, 0.0], [0.0, 0.0, 32.011]], "elements": ["O", "O", "O", "O", "O", "O", "O", "O", "O", "Hf", "Hf", "Hf", "Hf", "Hf", "Hf", "O", "O", "O", "O", "O", "O", "Hf", "Hf", "Hf", "Hf", "Hf", "Hf", "O", "O", "O", "O", "O", "O", "O", "O", "O", "O", "O", "O", "O", "O", "O", "O", "O", "O", "Hf", "Hf", "Hf", "Hf", "Hf", "Hf", "O", "O", "O", "O", "O", "O", "Hf", "Hf", "Hf", "Hf", "Hf", "Hf", "O", "O", "O", "O", "O", "O", "O", "O", "O", "O", "O", "O", "O", "O", "O", "O", "O", "O", "Hf", "Hf", "Hf", "Hf", "Hf", "Hf", "O", "O", "O", "O", "O", "O", "Hf", "Hf", "Hf", "Hf", "Hf", "Hf", "O", "O", "O", "O", "O", "O", "O", "O", "O", "Ga", "Ga", "Ga", "Ga", "Ga", "Ga", "Ga", "Ga", "Ga", "Ga", "Ga", "Ga", "Ga", "Ga", "Ga", "Ga", "Ga", "Ga", "Ga", "Ga", "Ga", "Ga", "Ga", "Ga", "Ga", "Ga", "Ga", "Ga", "Ga", "Ga", "Ga", "Ga", "Ga", "Ga", "Ga", "Ga", "Ga", "Ga", "Ga", "Ga", "Ga", "Ga", "Ga", "Ga", "Ga", "Ga", "Ga", "Ga", "Ga", "Ga", "Ga", "Ga", "Ga", "Ga", "Ga", "Ga", "Ga", "Ga", "Ga", "Ga", "Ga", "Ga", "Ga", "Ga", "Ga", "Ga", "Ga", "Ga", "Ga", "Ga", "Ga", "Ga"], "positions_angstrom": [[-9.702, -3.844, 5.5], [-2.454, 1.201, 5.5], [-9.702, 1.201, 5.5], [-6.848, -6.695, 5.515], [-6.848, 3.395, 5.515], [-6.848, -1.65, 5.515], [-9.609, -1.231, 5.672], [-9.609, -6.276, 5.672], [-2.361, -1.231, 5.672], [-11.287, -5.038, 5.947], [-4.039, 0.007, 5.947], [-4.039, -5.038, 5.947], [-7.954, -5.118, 5.973], [-0.706, -0.073, 5.973], [-7.954, -0.073, 5.973], [-13.192, -4.218, 6.04], [-5.944, 0.827, 6.04], [-5.944, -4.218, 6.04], [-11.689, -1.812, 6.796], [-11.689, -6.856, 6.796], [-4.441, -1.812, 6.796], [-9.733, -2.536, 7.228], [-9.733, -7.581, 7.228], [-2.484, -2.536, 7.228], [-6.286, -7.548, 7.247], [-6.286, 2.542, 7.247], [-6.286, -2.503, 7.247], [-8.044, -3.778, 7.596], [-8.044, -8.823, 7.596], [-8.044, 1.267, 7.596], [-10.879, -4.327, 7.706], [-3.631, 0.718, 7.706], [-3.631, -4.327, 7.706], [-8.005, -1.235, 7.702], [-8.005, -6.28, 7.702], [-8.005, 3.81, 7.702], [-13.146, -3.79, 9.059], [-5.897, 1.255, 9.059], [-5.897, -3.79, 9.059], [-10.331, -1.828, 9.101], [-10.331, -6.873, 9.101], [-3.083, -1.828, 9.101], [-5.81, -6.303, 9.154], [-5.81, 3.787, 9.154], [-5.81, -1.258, 9.154], [-7.61, -5.029, 9.394], [-0.362, 0.016, 9.394], [-7.61, 0.016, 9.394], [-11.4, -5.066, 9.566], [-4.152, -0.022, 9.566], [-4.152, -5.066, 9.566], [-9.432, -4.352, 9.977], [-2.184, 0.693, 9.977], [-9.432, 0.693, 9.977], [-7.924, -1.8, 10.463], [-7.93, -6.842, 10.472], [-7.926, 3.244, 10.46], [-5.984, -7.577, 10.836], [-5.97, 2.517, 10.833], [-5.967, -2.529, 10.83], [-9.737, -2.538, 10.985], [-9.742, -7.586, 11.002], [-2.49, -2.53, 10.992], [-11.586, -3.804, 11.246], [-4.322, 1.246, 11.254], [-4.327, -3.8, 11.242], [-7.066, -9.35, 11.311], [-7.038, 0.732, 11.293], [-7.06, -4.312, 11.309], [-11.463, -1.292, 11.32], [-11.443, -6.327, 11.325], [-4.196, -1.269, 11.344], [-9.424, -3.793, 12.695], [-2.201, 1.265, 12.782], [-9.419, 1.255, 12.702], [-6.544, -6.854, 12.766], [-6.513, 3.24, 12.724], [-6.471, -1.791, 12.716], [-9.265, -1.292, 12.836], [-9.285, -6.333, 12.868], [-2.052, -1.27, 12.833], [-11.09, -5.066, 13.008], [-3.844, -0.026, 13.058], [-3.834, -5.101, 12.999], [-7.632, -5.063, 13.091], [-0.375, -0.031, 13.111], [-7.606, -0.052, 13.06], [-12.89, -4.384, 13.684], [-5.643, 0.678, 13.674], [-5.633, -4.417, 13.638], [-11.394, -1.867, 14.112], [-11.426, -6.862, 14.133], [-4.148, -1.787, 14.217], [-9.427, -2.605, 14.515], [-9.48, -7.606, 14.565], [-2.222, -2.574, 14.498], [-6.05, -7.623, 14.553], [-6.012, 2.469, 14.548], [-6.011, -2.625, 14.533], [-7.754, -3.746, 14.631], [-7.777, -8.835, 14.737], [-7.808, 1.239, 14.681], [-10.408, -4.388, 14.89], [-3.228, 0.727, 15.064], [-3.243, -4.362, 14.877], [-7.594, -1.264, 14.982], [-7.774, -6.394, 15.153], [-7.69, 3.729, 14.92], [-7.585, 4.849, 16.612], [-11.117, 8.336, 17.205], [-9.938, 2.704, 17.45], [-14.843, 5.152, 16.396], [-12.186, -1.959, 17.061], [-16.572, 2.342, 17.632], [-10.141, 5.309, 16.943], [-13.441, 7.175, 17.465], [-12.65, 2.15, 17.28], [-17.642, 4.928, 16.589], [-14.692, -1.181, 17.128], [-18.491, 0.723, 16.619], [-5.857, 4.392, 18.781], [-9.149, 7.386, 18.712], [-8.76, 0.368, 18.747], [-11.777, 3.94, 18.88], [-11.428, -1.996, 19.387], [-14.246, 0.705, 18.831], [-8.083, 2.87, 19.278], [-11.6, 6.428, 19.001], [-11.477, 0.537, 18.891], [-14.445, 3.335, 18.837], [-13.812, -3.26, 18.836], [-16.866, -0.054, 18.778], [-8.782, 4.403, 21.305], [-12.406, 6.926, 21.305], [-11.198, 1.04, 21.305], [-14.822, 3.562, 21.305], [-13.614, -2.323, 21.305], [-17.238, 0.199, 21.305], [-8.77, 6.917, 21.305], [-12.394, 9.44, 21.305], [-11.186, 3.554, 21.305], [-14.81, 6.076, 21.305], [-13.602, 0.191, 21.305], [-17.226, 2.713, 21.305], [-6.97, 3.142, 22.73], [-10.594, 5.664, 22.73], [-9.386, -0.221, 22.73], [-13.01, 2.301, 22.73], [-11.802, -3.584, 22.73], [-15.426, -1.062, 22.73], [-6.958, 5.656, 22.73], [-10.582, 8.178, 22.73], [-9.374, 2.293, 22.73], [-12.998, 4.815, 22.73], [-11.79, -1.071, 22.73], [-15.414, 1.452, 22.73], [-7.574, 6.085, 25.087], [-11.198, 8.607, 25.087], [-9.99, 2.722, 25.087], [-13.614, 5.244, 25.087], [-12.406, -0.642, 25.087], [-16.03, 1.881, 25.087], [-9.978, 5.236, 25.087], [-13.602, 7.758, 25.087], [-12.394, 1.872, 25.087], [-16.018, 4.395, 25.087], [-14.81, -1.491, 25.087], [-18.434, 1.032, 25.087], [-5.762, 4.824, 26.512], [-9.386, 7.346, 26.512], [-8.178, 1.46, 26.512], [-11.802, 3.983, 26.512], [-10.594, -1.903, 26.512], [-14.218, 0.62, 26.512], [-8.166, 3.974, 26.512], [-11.79, 6.497, 26.512], [-10.582, 0.611, 26.512], [-14.206, 3.134, 26.512], [-12.998, -2.752, 26.512], [-16.622, -0.23, 26.512]]}, "structure_relaxed_by_DFT": {"cell_angstrom": [[-7.248, 5.045, 0.0], [-7.248, -10.09, 0.0], [0.0, 0.0, 32.011]], "elements": ["O", "O", "O", "O", "O", "O", "O", "O", "O", "Hf", "Hf", "Hf", "Hf", "Hf", "Hf", "O", "O", "O", "O", "O", "O", "Hf", "Hf", "Hf", "Hf", "Hf", "Hf", "O", "O", "O", "O", "O", "O", "O", "O", "O", "O", "O", "O", "O", "O", "O", "O", "O", "O", "Hf", "Hf", "Hf", "Hf", "Hf", "Hf", "O", "O", "O", "O", "O", "O", "Hf", "Hf", "Hf", "Hf", "Hf", "Hf", "O", "O", "O", "O", "O", "O", "O", "O", "O", "O", "O", "O", "O", "O", "O", "O", "O", "O", "Hf", "Hf", "Hf", "Hf", "Hf", "Hf", "O", "O", "O", "O", "O", "O", "Hf", "Hf", "Hf", "Hf", "Hf", "Hf", "O", "O", "O", "O", "O", "O", "O", "O", "O", "Ga", "Ga", "Ga", "Ga", "Ga", "Ga", "Ga", "Ga", "Ga", "Ga", "Ga", "Ga", "Ga", "Ga", "Ga", "Ga", "Ga", "Ga", "Ga", "Ga", "Ga", "Ga", "Ga", "Ga", "Ga", "Ga", "Ga", "Ga", "Ga", "Ga", "Ga", "Ga", "Ga", "Ga", "Ga", "Ga", "Ga", "Ga", "Ga", "Ga", "Ga", "Ga", "Ga", "Ga", "Ga", "Ga", "Ga", "Ga", "Ga", "Ga", "Ga", "Ga", "Ga", "Ga", "Ga", "Ga", "Ga", "Ga", "Ga", "Ga", "Ga", "Ga", "Ga", "Ga", "Ga", "Ga", "Ga", "Ga", "Ga", "Ga", "Ga", "Ga"], "positions_angstrom": [[-9.702, -3.844, 5.5], [-2.454, 1.201, 5.5], [-9.702, 1.201, 5.5], [-6.848, -6.695, 5.515], [-6.848, 3.395, 5.515], [-6.848, -1.65, 5.515], [-9.609, -1.231, 5.672], [-9.609, -6.276, 5.672], [-2.361, -1.231, 5.672], [-11.287, -5.038, 5.947], [-4.039, 0.007, 5.947], [-4.039, -5.038, 5.947], [-7.954, -5.118, 5.973], [-0.706, -0.073, 5.973], [-7.954, -0.073, 5.973], [-13.192, -4.218, 6.04], [-5.944, 0.827, 6.04], [-5.944, -4.218, 6.04], [-11.689, -1.812, 6.796], [-11.689, -6.856, 6.796], [-4.441, -1.812, 6.796], [-9.733, -2.536, 7.228], [-9.733, -7.581, 7.228], [-2.484, -2.536, 7.228], [-6.286, -7.548, 7.247], [-6.286, 2.542, 7.247], [-6.286, -2.503, 7.247], [-8.044, -3.778, 7.596], [-8.044, -8.823, 7.596], [-8.044, 1.267, 7.596], [-10.879, -4.327, 7.706], [-3.631, 0.718, 7.706], [-3.631, -4.327, 7.706], [-8.005, -1.235, 7.702], [-8.005, -6.28, 7.702], [-8.005, 3.81, 7.702], [-13.146, -3.79, 9.059], [-5.897, 1.255, 9.059], [-5.897, -3.79, 9.059], [-10.331, -1.828, 9.101], [-10.331, -6.873, 9.101], [-3.083, -1.828, 9.101], [-5.81, -6.303, 9.154], [-5.81, 3.787, 9.154], [-5.81, -1.258, 9.154], [-7.61, -5.029, 9.394], [-0.362, 0.016, 9.394], [-7.61, 0.016, 9.394], [-11.4, -5.066, 9.566], [-4.152, -0.022, 9.566], [-4.152, -5.066, 9.566], [-9.432, -4.352, 9.977], [-2.184, 0.693, 9.977], [-9.432, 0.693, 9.977], [-7.924, -1.822, 10.424], [-7.93, -6.862, 10.434], [-7.926, 3.223, 10.415], [-5.985, -7.573, 10.847], [-5.975, 2.518, 10.846], [-5.971, -2.526, 10.844], [-9.733, -2.532, 11.001], [-9.745, -7.579, 11.016], [-2.49, -2.518, 11.0], [-11.584, -3.795, 11.231], [-4.327, 1.253, 11.232], [-4.328, -3.793, 11.225], [-7.051, -9.364, 11.292], [-7.023, 0.71, 11.281], [-7.041, -4.334, 11.292], [-11.454, -1.288, 11.303], [-11.447, -6.32, 11.308], [-4.198, -1.264, 11.332], [-9.408, -3.794, 12.67], [-2.203, 1.262, 12.738], [-9.406, 1.257, 12.662], [-6.507, -6.851, 12.741], [-6.523, 3.24, 12.704], [-6.461, -1.791, 12.7], [-9.25, -1.289, 12.804], [-9.272, -6.334, 12.819], [-2.043, -1.267, 12.788], [-11.093, -5.061, 13.015], [-3.842, -0.022, 13.071], [-3.836, -5.099, 13.003], [-7.629, -5.066, 13.107], [-0.386, -0.002, 13.121], [-7.603, -0.038, 13.086], [-12.888, -4.39, 13.671], [-5.634, 0.684, 13.664], [-5.631, -4.404, 13.629], [-11.378, -1.866, 14.082], [-11.425, -6.886, 14.058], [-4.14, -1.791, 14.197], [-9.415, -2.588, 14.499], [-9.474, -7.584, 14.539], [-2.2, -2.573, 14.454], [-6.044, -7.614, 14.555], [-6.028, 2.48, 14.531], [-6.007, -2.615, 14.538], [-7.75, -3.726, 14.61], [-7.778, -8.762, 14.66], [-7.788, 1.278, 14.648], [-10.397, -4.39, 14.854], [-3.192, 0.711, 15.011], [-3.208, -4.371, 14.815], [-7.595, -1.257, 14.945], [-7.754, -6.331, 15.049], [-7.715, 3.77, 14.885], [-7.675, 4.438, 16.801], [-11.056, 8.326, 17.104], [-9.9, 2.682, 17.436], [-14.974, 4.992, 16.556], [-12.13, -1.8, 17.036], [-16.526, 2.386, 17.545], [-10.106, 5.354, 16.915], [-13.504, 7.174, 17.427], [-12.589, 2.025, 17.271], [-17.606, 5.155, 16.635], [-14.634, -0.978, 17.015], [-18.544, 0.762, 16.585], [-5.769, 4.407, 18.85], [-9.154, 7.416, 18.731], [-9.07, 0.367, 19.179], [-11.72, 3.908, 18.858], [-11.478, -2.347, 19.378], [-14.44, 0.868, 18.897], [-8.071, 2.866, 19.292], [-11.624, 6.436, 18.959], [-11.774, 0.244, 18.964], [-14.381, 3.508, 18.748], [-13.914, -3.289, 18.651], [-16.941, -0.008, 18.756], [-8.724, 4.399, 21.292], [-12.348, 6.922, 21.292], [-11.14, 1.036, 21.292], [-14.764, 3.558, 21.292], [-13.556, -2.327, 21.292], [-17.18, 0.195, 21.292], [-8.712, 6.913, 21.292], [-12.336, 9.436, 21.292], [-11.128, 3.55, 21.292], [-14.752, 6.072, 21.292], [-13.544, 0.187, 21.292], [-17.168, 2.709, 21.292], [-6.912, 3.138, 22.717], [-10.536, 5.66, 22.717], [-9.328, -0.225, 22.717], [-12.952, 2.297, 22.717], [-11.744, -3.589, 22.717], [-15.368, -1.066, 22.717], [-6.9, 5.652, 22.717], [-10.524, 8.174, 22.717], [-9.316, 2.289, 22.717], [-12.94, 4.811, 22.717], [-11.732, -1.075, 22.717], [-15.356, 1.448, 22.717], [-7.516, 6.081, 25.074], [-11.14, 8.603, 25.074], [-9.932, 2.718, 25.074], [-13.556, 5.24, 25.074], [-12.348, -0.646, 25.074], [-15.972, 1.877, 25.074], [-9.92, 5.231, 25.074], [-13.544, 7.754, 25.074], [-12.336, 1.868, 25.074], [-15.96, 4.391, 25.074], [-14.752, -1.495, 25.074], [-18.376, 1.027, 25.074], [-5.704, 4.82, 26.499], [-9.328, 7.342, 26.499], [-8.12, 1.456, 26.499], [-11.744, 3.979, 26.499], [-10.536, -1.907, 26.499], [-14.16, 0.616, 26.499], [-8.108, 3.97, 26.499], [-11.732, 6.493, 26.499], [-10.524, 0.607, 26.499], [-14.148, 3.129, 26.499], [-12.94, -2.756, 26.499], [-16.564, -0.234, 26.499]]}, "notes_on_the_results": {"warnings": ["The first layer's atoms have moved sideways against one another by 0.9 Å in rms, so that layer has turned or rearranged under the rest of the film, and the results are for that structure. In PET-MAD this placing takes 0.79 J/m² to part, against a median of 0.83 for all 16.", "Ga(010) is a costly face of α-Ga (1.32 J/m², against 0.75 for (100) by the same method), so it overstates how strongly gallium can hold."]}, "run_times": ["search of a film's placings with PET-MAD (180 atoms): 430 s on 16 vCPUs (AMD EPYC).", "r²SCAN+rVV10 relaxation of a slab, 6 runs (72 to 180 atoms): 124 to 4,224 s each on 16 vCPUs (AMD EPYC, Intel Xeon).", "r²SCAN+rVV10 levels of a slab (180 atoms): 153 s on 16 vCPUs (AMD EPYC)."]}